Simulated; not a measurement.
{"formula": "Cs2Ce2SnS6", "space_group": "C2/m", "property": "Mössbauer parameters", "of": {"nucleus": "119Sn"}, "method": {"name": "r²SCAN+rVV10", "program": "dft", "known_error": "In our tests its isomer shifts missed 27 measured ones by 0.12 mm/s on average, and its splittings were typically a quarter off, and too large for tin(II)."}, "notes": ["The parameters are for atoms at rest. Velocities are for the γ ray of 23.87 keV. The splitting has the sign of eQVzz, for the excited level's tabulated quadrupole moment Q of −132 mb (Stone, IAEA, INDC(NDS)-0833, 2021).", "The isomer shift is against CaSnO₃ or SnO₂, from the density at the nucleus by a straight line that is fitted to the measured shifts of 27 sites. How well it ranks similar crystals hasn't been tested.", "Spin–orbit coupling is left out, which can move the gradients at and beside Ce and Sn. In our tests it moved some heavy elements' by next to nothing, and Bi's in Bi₂Se₃ by over half.", "The remaining notes are on the crystal's structure and ground state.", "r²SCAN leaves the 4f electron of trivalent Ce at the Fermi level, which can make an insulator a metal. A partly filled 4f shell has several states in r²SCAN, and a calculation can end in one that is up to 0.1 eV per atom above the lowest."], "caution": "The crystal's structure or ground state is in some doubt; see the notes after the results.", "structure": {"cell": {"a": 7.143, "b": 12.38, "c": 8.352, "beta": 105.47}, "sites": [["Cs", "4g", 0, 0.1607, 0], ["Ce", "4h", 0, 0.3341, 0.5], ["Sn", "2c", 0, 0, 0.5], ["S", "4i", 0.2896, 0, 0.3213], ["S", "8j", 0.2284, 0.1742, 0.678]], "relaxed_in": "r²SCAN+rVV10", "starting_structure": "a calculated one from the Alexandria database"}, "values": {"sites": {"Sn": {"isomer_shift_mm_per_s": 3.77, "quadrupole_splitting_mm_per_s": 0.12, "Vzz_1e21_V_per_m2": -1.45, "asymmetry": 0.16, "Vzz_axis": "towards a neighbouring S"}}}, "ground_state": {"method": "r²SCAN+rVV10", "program": "dft", "energy_above_hull_meV_per_atom": 89, "magnetic_order": "none"}, "notes_on_the_results": {"notes": ["By Löwdin's projections, Sn's valence shell holds 1.84 s and 1.60 p electrons, of which the p orbital along the axis of Vzz holds 0.54 electrons, and the two across it 0.53 each on average. These counts move charge from anions to cations, so they compare only between sites with like neighbours, and to about 0.03 electron. In our tests an imbalance of under 0.2 electron followed the gradient poorly. In a few test crystals an s electron was worth about +3.6 mm/s of shift, and a p electron −0.4.", "The remaining notes are on the crystal's structure and ground state.", "In r²SCAN+rVV10, a gap as narrow as this crystal's is often half the real one, or less.", "Its Ce comes out tetravalent, with no moment, which is doubtful in a compound without N, O, F or Cl: in our tests Ce was trivalent in all 30 such compounds that had a gap and a measured structure, though most of their formulas ask for that. So the real crystal, if it exists, may have moments on Ce, and then a narrower gap or none, whatever the method's usual error."]}, "run_times": {"this_property": ["r²SCAN+rVV10 single point with electric field gradients (11 atoms, 108 k-points): 17 s on 16 vCPUs (Intel Xeon).", "r²SCAN+rVV10 single point (11 atoms, 108 k-points): 22 s on 16 vCPUs (Intel Xeon).", "Together these used 10 vCPU-minutes."]}}